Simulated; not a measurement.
{"formula": "FeZr4S8", "space_group": "C2/m", "property": "orbital make-up of the electronic states", "method": {"name": "r²SCAN, with Löwdin's projections of the states", "program": "our DFT code", "known_error": "In our tests on 61 crystals, our DFT code and VASP agreed within 0.05 eV on a centre and 1 point on a share nine times in ten, but another choice of orbitals often changes a share by 10 to 60% of itself, and typically moves a centre by 0.1 eV, or by 0.3 for an early metal's d and 0.7 for a metal's p."}, "notes": ["Our DFT code projects the states on free atoms' orbitals, made orthogonal by Löwdin's method, and our own script averages over energy, so counts and shares are approximate.", "A shell's centre is the mean energy of the middle 80% of its filled states, over all its element's atoms, and its marks are the means around their 10% and 90% points. Its count includes its share of the bonds, so a formally empty shell has one too.", "Energies are from the Fermi level, and states are counted down to −12 eV, or −17 for Zr 4d and S 3p. A shell may have gaps between its marks, so its centre is a mean and needn't be a level. Weight in a distant band can pull a mark far out, and the centre too.", "Densities of states are of both spins, and are converged to about 5%, except beside narrow peaks and in dips. Those at the Fermi level are averaged over about 0.1 eV, so beside a steep edge they take in its tail.", "The rest of the states lies in shells that aren't named, such as most elements' outer s, or in no orbital, as between the atoms. Most metals' empty p shells aren't projected on, so their neighbours' counts and shares take in part of that weight.", "The remaining notes are on the crystal's structure and ground state.", "Without a U, r²SCAN can turn an insulating sulfide or selenide with moments into a metal, as r²SCAN did GaV₄S₈ in our tests, though most such metals had no gap in HSE06 either.", "r²SCAN can give a metal moments that are too large, or that the real one lacks, and can choose the wrong order.", "r²SCAN puts the magnetic metals Cr, Fe and Co too low in energy beside many of their compounds, so this crystal's energy above the hull may be too high."], "structure": {"cell": {"a": 11.753, "b": 7.29, "c": 8.593, "beta": 132.88}, "sites": [["Fe", "2a", 0, 0, 0], ["Zr", "4h", 0, 0.2556, 0.5], ["Zr", "4i", 0.258, 0, 0.0036], ["S", "4i", 0.0374, 0, 0.3275], ["S", "4i", 0.4537, 0, 0.6634], ["S", "8j", 0.2041, 0.2437, 0.1663]], "relaxed_in": "r²SCAN", "starting_structure": "a guess, made by putting other elements into another crystal's structure, and relaxing or resizing it with learned potentials"}, "values": {"filled_shells": {"Fe 3d": {"electrons_per_atom": 6.5, "centre_eV": -3.04, "lower_mark_eV": -5.3, "upper_mark_eV": -0.6}, "Zr 4d": {"electrons_per_atom": 2.7, "centre_eV": null, "lower_mark_eV": null, "upper_mark_eV": -1.2}, "S 3p": {"electrons_per_atom": 4.6, "centre_eV": -4.07, "lower_mark_eV": -5.7, "upper_mark_eV": -2.4}}, "states_at_the_fermi_level_per_eV_per_atom": 0.34, "mean_states_per_eV_per_atom_in_ranges_from_the_fermi_level": {"−1.5 to 0 eV": 0.16, "−0.3 to 0 eV": 0.28, "0 to 0.3 eV": 0.45, "0 to 1.5 eV": 0.59}, "shares_at_the_fermi_level_percent": {"Zr 4d": 62, "S 3p": 16, "Fe 3d": 16, "the rest": 7}, "states_at_the_fermi_level_per_eV_per_atom_of_its_element": {"Fe 3d": 0.7, "Zr 4d": 0.69, "S 3p": 0.089}}, "ground_state": {"method": "r²SCAN", "program": "our DFT code", "energy_above_hull_meV_per_atom": 27, "magnetic_order": "antiferromagnetic"}, "notes_on_the_results": {"notes": ["Part of Zr 4d lies far down, among the s bands, which pull its lower mark down to −10.9 eV, and can pull its centre too, which comes out at −4.48 eV, so neither is given as a value.", "Within 1.5 eV of the Fermi level the density of states, per eV and atom and averaged over about 0.1 eV, is highest (0.74) at +1.10 eV. Unaveraged, it is under 0.002, as in a gap or a very light band, from about −1.38 to −1.13 eV."]}, "run_times": {"this_property": ["Our DFT code, r²SCAN single point with density of states (26 atoms, 120 k-points, 600-point k-mesh for the density of states, spin-polarised): 3.8 min on 16 vCPUs (AMD EPYC)."]}}